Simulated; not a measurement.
{"formula": "ZrSnF6", "space_group": "P2/c", "property": "vacancy", "of": {"defect": "F vacancy", "site": ["F", "4g", 0.3083, 0.1689, 0.8099], "charge": 0}, "method": {"name": "r²SCAN+rVV10 supercell, relaxed in a fixed cell", "program": "dft", "known_error": "In 25 pure metals the vacancy's energy was 0.3 eV from the measured one on average and up to 1.1 eV off, and five vacancies other than O's in compounds with a gap were 0.2 to 1.1 eV too low; no alloy or metallic compound was checked, and of magnetic compounds only two oxides, whose O vacancies were 0.3 and 0.9 eV too high."}, "notes": ["It is in a supercell of 96 atoms that repeats every 10.3 Å.", "In the compound the chemical potential of F is at most its element's, and wherever it is lower, the vacancy costs less by as much.", "Only the neutral defect was calculated, though in a crystal with a gap a charged one may cost less.", "An element's sites are numbered in the order in which the structure lists them.", "The values leave out spin–orbit coupling.", "The remaining notes are on the crystal's structure and ground state.", "The gap of a halide in r²SCAN+rVV10 is typically 25 to 35% too narrow, by our tests."], "caution": "The crystal's structure or ground state is in some doubt; see the notes after the results.", "values": {"formation_energy_with_its_atom_put_in_its_element_eV": 5.61, "the_same_with_no_atom_moved_eV": 5.96, "element_as": "F₂ molecules", "change_of_net_moment_muB": 1.0}, "structure": {"cell": {"a": 6.614, "b": 5.128, "c": 7.319, "beta": 120.01}, "sites": [["Zr", "2e", 0, 0.02, 0.25], ["Sn", "2f", 0.5, 0.5294, 0.25], ["F", "4g", 0.1074, 0.1955, 0.0262], ["F", "4g", 0.2351, 0.3075, 0.4157], ["F", "4g", 0.3083, 0.1689, 0.8099]], "relaxed_in": "r²SCAN+rVV10", "starting_structure": "a measured one from the Crystallography Open Database"}, "ground_state": {"method": "r²SCAN+rVV10", "program": "dft", "energy_above_hull_meV_per_atom": 0, "magnetic_order": "none"}, "notes_on_the_results": {"notes": ["Of the sites that DFT relaxed, the cheapest is F3.", "Relaxing moves the nearest atoms: 1 Zr by 0.04 Å outwards; 1 Sn by 0.57 Å inwards. The distances that shorten by 0.4 Å or more, to under 3.6 Å, are 1 F–Sn from 3.75 to 3.28 Å and 1 F–Sn from 4.10 to 3.49 Å.", "The crystal's gap in r²SCAN+rVV10 is 4.25 eV, and the vacancy leaves 1.0 electrons in it, about 2.4 eV above the valence band, and 1.0 empty states in it, about 3.8 eV above the valence band.", "A learned potential (PET-OMat) gave DFT its first guesses, and found no other low minimum by pushing the atoms around this vacancy. From the undistorted crystal, DFT reached the same energy. Also relaxed: F2, 0.15 eV higher (its largest move is Sn's 0.54 Å and its highest filled level lies about 2.2 eV above the valence band); F1 from the undistorted crystal, 0.45 eV higher (its largest move is F's 0.19 Å and its highest filled level lies about 3.2 eV above the valence band).", "The remaining notes are on the crystal's structure and ground state.", "Only estimates put some other structures of this formula higher, so one may still be lower. They rest partly on a stored DFT result in the DFT code's r²SCAN, shifted by a fit to the scale of the DFT code's r²SCAN+rVV10, and partly on a structure that a learned potential relaxed, and DFT didn't."]}, "run_times": {"this_property": ["The learned potential PET-OMat, relaxations of a supercell with a vacancy (95 atoms, 3 defect positions): 2.4 min on 16 vCPUs (AMD EPYC).", "r²SCAN+rVV10 relaxation in a fixed cell, 13 runs (6 k-points): from 37 s (96 atoms, 5 steps) to 4.0 min (95 atoms, spin-polarised, 19 steps) on 16 vCPUs, summing to 23 min.", "r²SCAN+rVV10 single point, 16 runs (95 atoms, spin-polarised): from 37 s (6 k-points) to 96 s (16 k-points) on 16 vCPUs (AMD EPYC), summing to 13 min.", "r²SCAN+rVV10 single point, 2 runs (16 atoms): 8 s (36 k-points) and 13 s (96 k-points) on 4 vCPUs (AMD EPYC).", "Together these used 10 vCPU-hours.", "Its runs, timed or not, include those on the perfect crystal, but not any shared ones behind its element's energy."]}}